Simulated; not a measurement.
{"formula": "K2UBr6", "space_group": "P-31m", "property": "magnetic ground state among collinear orders", "method": {"name": "r²SCAN+rVV10", "program": "dft", "known_error": "On compounds of Ce, Yb and the actinides in our tests, it told rightly whether a magnet has a net moment or is an antiferromagnet in 29 of 41, and gave moments to 30 of 43 that have no magnetic order. Its competing phases and elements may have used any of our builds. Put on one zero, their energies agreed within 0.13 meV per atom in nine of ten, but about one magnetic run in fifty ended in another state."}, "notes": ["The moments are spins alone, and a site's is that within a sphere whose radius is about 0.4 of its atom's shortest bond.", "The values with spin–orbit coupling rest on a further run, with no atom moved and the spins started along c. All the others leave it out. A small change in an actinide's spin doesn't show that the coupling matters little.", "A partly filled 5f shell has several states in r²SCAN, and a calculation can end in one that is up to 0.1 eV per atom above the lowest, with another gap and another ranking of the magnetic orders.", "The moments on uranium are the spins alone, without the orbital moment, which opposes the spin and is usually as large or larger. The real moments on uranium, and their order, may be quite different, or they may vanish.", "r²SCAN puts the filled 5f levels of uranium too high and the empty ones too low, so the real gap may be much wider than r²SCAN's, as it was by 1.5 to 2 eV in our tests of three dioxides.", "With spin–orbit coupling a gap in r²SCAN+rVV10 is usually too narrow, so it needn't be nearer the real one than the gap without."], "caution": "Some of these results are doubtful; see the notes after them.", "structure": {"cell": {"a": 7.924, "c": 6.39}, "sites": [["K", "2c", "1/3", "2/3", 0], ["U", "1a", 0, 0, 0], ["Br", "6k", 0.2883, 0, 0.2508]], "relaxed_in": "r²SCAN+rVV10", "starting_structure": "a calculated one, made by putting other elements into a structure from the Materials Project or the Crystallography Open Database and relaxing it with the learned potential PET-OMat"}, "values": {"magnetic_order": "ferromagnetic", "kind_of_order_is_decided_in_this_method": false, "net_moment_μB_per_formula_unit": 2.0, "magnetisation_T": 0.067, "site_moments_μB": {"U": 1.96}, "with_spin_orbit": {"sizes_of_spin_moments_μB": {"U": 1.84}, "net_spin_moment_μB_per_formula_unit": 1.9}, "without_it_on_the_same_k_points": {"sizes_of_spin_moments_μB": {"U": 1.96}, "net_spin_moment_μB_per_formula_unit": 2.0}, "list_of_orders": [{"order": "spins opposed in all of the U–U pairs at 6.39 Å and 2/3 at 7.92 Å", "energy_meV_per_magnetic_atom": -0.1}, {"order": "spins opposed in all of the U–U pairs at 6.39 Å and none at 7.92 Å", "energy_meV_per_magnetic_atom": -0.1}, {"order": "parallel spins", "energy_meV_per_magnetic_atom": 0}, {"order": "spins opposed in none of the U–U pairs at 6.39 Å and 2/3 at 7.92 Å", "energy_meV_per_magnetic_atom": 0.0}]}, "ground_state": {"method": "r²SCAN+rVV10", "program": "dft", "energy_above_hull_meV_per_atom": 49}, "notes_on_the_results": {"notes": ["By their coarse meshes of k-points, the list's energies can be several meV off.", "The lowest orders that were compared lie within 1 meV per magnetic atom of each other, so in this method the crystal would order only below about 10 K, if at all, unless other pairs of spins couple more strongly.", "The crystal lies 49 meV per atom above another structure of this formula, one from Alexandria in space group P2_1/c.", "The magnetic order is undecided, since the lowest states are too close to rank with confidence. One of them has opposed spins and no net moment, and the values are for another.", "No state is clearly lower than this one, of those found from nine collinear starts. The list's distances and energies, per U, are from rougher runs with fewer k-points, on the structure relaxed from parallel spins. With the full k-points, and relaxed only where that promised a gain, the best other state lies 0.1 meV per U lower. That is so slight that parallel spins are shown by convention. The gap depends on the order: in r²SCAN+rVV10 and on the same k-points, another state, with opposed spins and no net moment, has a gap that is 0.06 eV wider. The list leaves out the state without moments, which lies at +1164.", "A run with spin–orbit coupling can settle in several states, so it was started both afresh and from the saved density of a run without the coupling. The start from the density gives the values with the coupling, since it ended 193 meV per uranium atom below the fresh start, which had a gap of 0.20 eV. These starts can't rule out a still lower state. Each run that read the density was on the DFT code, and its time includes a repeat of the run that saved it."]}}